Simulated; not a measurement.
{"formula": "MnAlSi", "space_group": "Pnma", "property": "Seebeck coefficient against doping and temperature", "of": {"carriers": "holes"}, "method": {"name": "Boltzmann equation at a constant relaxation time, on HSE06's bands with spin–orbit coupling", "program": "The DFT code and BoltzTraP2 26.3.1", "known_error": "In our tests on 16 doped crystals with gaps under 1 eV in r²SCAN, it missed 66 measured coefficients by 20 μV/K in the median, and nine in ten by under 70. Our tests had bands that were fitted to HSE06's levels at fewer k-points."}, "notes": ["In an intermetallic compound of a transition metal, HSE06 can make the gap far too wide.", "Each mass is that of one parabolic band with as many holes and the same conductivity or Seebeck coefficient.", "While one sign of carrier conducts, the coefficient depends on how the relaxation time changes with energy, and not on its length. The second set of values has scattering in proportion to the density of states, which in doped crystals missed measurements by more, nearly always falling short, and sometimes had the wrong sign.", "Doping only moves the Fermi level in the static crystal's bands, which is crude at 10²¹ per cm³. Phonon drag and polarons are left out, and whether the crystal can be so doped or so heated isn't calculated.", "The remaining notes are on the crystal's structure and ground state.", "In an intermetallic compound, boride, carbide or silicide of a transition metal, the gap in r²SCAN can be too wide as well as too narrow."], "caution": "Some of these results are doubtful; see the notes after them.", "structure": {"cell": {"a": 6.014, "b": 3.022, "c": 7.819}, "sites": [["Mn", "4c", 0.1238, 0.25, 0.2446], ["Al", "4c", 0.1275, 0.25, 0.5877], ["Si", "4c", 0.1246, 0.25, 0.9047]], "relaxed_in": "r²SCAN", "starting_structure": "a calculated one from the Open Quantum Materials Database"}, "values": {"net_doping_per_cm3": [1e+18, 1e+19, 1e+20, 1e+21], "seebeck_coefficient_microvolt_per_K": {"300 K": [612, 415, 225, 79], "600 K": [717, 519, 324, 150], "900 K": [797, 599, 402, 219]}, "seebeck_coefficient_with_scattering_by_density_of_states_microvolt_per_K": {"300 K": [552, 355, 170, 32], "600 K": [648, 449, 254, 76], "900 K": [714, 516, 319, 130]}, "seebeck_coefficient_by_axis_microvolt_per_K": {"a": {"300 K": [613, 415, 225, 73], "600 K": [711, 513, 317, 141], "900 K": [785, 586, 390, 205]}, "b": {"300 K": [610, 412, 222, 75], "600 K": [708, 510, 314, 138], "900 K": [780, 582, 385, 200]}, "c": {"300 K": [663, 467, 299, 184], "600 K": [877, 678, 482, 286], "900 K": [936, 738, 540, 341]}}, "conductivity_over_relaxation_time_1e18_per_ohm_m_s": {"300 K": [0.023, 0.23, 2.2, 19], "600 K": [0.018, 0.18, 1.7, 14], "900 K": [0.012, 0.12, 1.1, 10]}, "conductivity_over_relaxation_time_by_axis_1e18_per_ohm_m_s": {"a": {"300 K": [0.035, 0.34, 3.4, 29], "600 K": [0.026, 0.26, 2.6, 21], "900 K": [0.017, 0.17, 1.6, 14]}, "b": {"300 K": [0.032, 0.32, 3.2, 26], "600 K": [0.024, 0.24, 2.4, 19], "900 K": [0.015, 0.15, 1.5, 13]}, "c": {"300 K": [0.0012, 0.012, 0.12, 2.6], "600 K": [0.0024, 0.024, 0.25, 3.3], "900 K": [0.0033, 0.033, 0.33, 3.5]}}, "undoped_seebeck_coefficient_microvolt_per_K": {"900 K": -416}, "undoped_seebeck_coefficient_with_scattering_by_density_of_states_microvolt_per_K": {"900 K": -608}, "undoped_seebeck_coefficient_by_axis_microvolt_per_K": {"a": {"900 K": null}, "b": {"900 K": -419}, "c": {"900 K": -936}}, "undoped_conductivity_over_relaxation_time_1e18_per_ohm_m_s": {"900 K": 0.0001}, "undoped_conductivity_over_relaxation_time_by_axis_1e18_per_ohm_m_s": {"a": {"900 K": 9.9e-05}, "b": {"900 K": 0.00014}, "c": {"900 K": 7.8e-05}}, "undoped_carriers_of_each_sign_per_cm3": {"900 K": 3000000000000000.0}, "fermi_level_below_the_valence_band_top_eV": {"300 K": [-0.12, -0.06, 0.01, 0.13], "600 K": [-0.3, -0.18, -0.06, 0.09], "900 K": [-0.53, -0.35, -0.17, 0.02]}, "conductivity_mass_in_electron_masses": {"300 K": [1.2, 1.2, 1.3, 1.5], "600 K": [1.6, 1.6, 1.6, 2.0], "900 K": [2.4, 2.4, 2.5, 2.8]}, "seebeck_mass_in_electron_masses": {"300 K": [2.5, 2.5, 2.6, 2.7], "600 K": [2.8, 2.8, 2.9, 3.1], "900 K": [3.5, 3.5, 3.5, 3.8]}, "highest_power_factor_over_relaxation_time_1e10_W_per_m_K2_s": {"300 K": 14, "600 K": 33, "900 K": 48}, "doping_at_that_power_factor_per_cm3": {"300 K": 4e+20, "600 K": 9e+20, "900 K": 1e+21}, "seebeck_coefficient_at_that_power_factor_microvolt_per_K": {"300 K": 131, "600 K": 158, "900 K": 219}, "gap_of_these_bands_eV": 1.9}, "ground_state": {"method": "r²SCAN", "program": "dft", "energy_above_hull_meV_per_atom": 62, "magnetic_order": "none"}, "notes_on_the_results": {"notes": ["HSE06's levels were calculated at every k-point. A rough fit to them, from r²SCAN's bands, served only to choose the first of those k-points.", "The bands have a gap of 1.90 eV, against a gap of 0.82 eV in r²SCAN with spin–orbit coupling.", "Within 0.3 eV of their top, the valence bands have maxima at Γ (one valley), at the zone-boundary point k = (0, 0, 0.5) (one valley, 0.03 eV lower), at a point near k = (0.38, 0.22, 0) (4 valleys, 0.11 eV lower), at a point near k = (0, 0.35, 0) (2 valleys, 0.25 eV lower) and further off at other points. Here k is in the reciprocal axes of the conventional cell. Valleys with a barrier of under 15 meV between them count as one. Where two bands cross, the interpolation can make the crossing look like a valley.", "The sums count the calculated bands' states within 1.2 eV of the band edges, with BoltzTraP2's limit on the Fermi function's argument (fd._FD_XMAX) set to 60. For the second set, our script finds the mean squared velocity at each energy in bins of 0.005 meV, on up to eight randomly shifted k-meshes.", "BoltzTraP2 interpolated the bands from 209 k-points that symmetry leaves distinct, and misses further points near the edges by about 2 meV. As a check, the sums were repeated with those further points in the interpolation, with other random shifts. That changes the given tables of Seebeck coefficients and conductivities by 1% or less, with a coefficient's size taken as at least 86 μV/K and at most 500. Any that it changes by over 10%, or doesn't give, is null, as is an axis's coefficient wherever its conductivity is. So is any mass or power factor that rests on one, or itself changes by over 10%, or whose best doping isn't settled.", "The undoped values hang on the gap, and the coefficient above all on the assumption that electrons and holes have the same relaxation time. At 900 K they hold only for a perfect crystal, since a real one's defects can outnumber so few carriers. At 300 and 600 K so few carriers cross the gap that they aren't given.", "The values without an axis are for grains of all orientations side by side. It can conduct under 5% as well along c as it does at best, so the coefficient there is of little use.", "The highest power factor is sought among the dopings of 10¹⁷ to 10²¹ per cm³ that give the coefficient the carriers' own sign, and leave the Fermi level within 0.5 eV of the gap. At 900 K it is still rising at one of those limits.", "The remaining notes are on the crystal's structure and ground state.", "The crystal lies 62 meV per atom above another structure of this formula, one from our own calculations in space group P4/nmm."]}, "run_times": {"this_property": ["r²SCAN+SOC single point with band energies, 7 runs (12 atoms, 120 k-points): from 8 s (bands at 7 k-points) to 23 s (bands at 107 k-points) on 16 vCPUs (AMD EPYC), summing to 1.9 min.", "Gaussian-process model of a hybrid's correction to the bands, 5 runs: 2 to 4 s each on 4 vCPUs (Intel Xeon), summing to 14 s.", "HSE06+SOC single point with band energies, 4 runs (12 atoms, 32 k-points, light settings): from 56 s to 69 s (both of those: bands at 17 k-points) on 16 vCPUs, summing to 4.2 min.", "HSE06+SOC single point with band energies, 3 runs (12 atoms, 32 k-points, light settings): from 2.3 min (bands at 37 k-points) to 11 min (bands at 144 k-points) on 16 vCPUs (Intel Xeon), summing to 25 min.", "BoltzTraP2, band interpolation and Boltzmann transport, 2 runs (12 atoms, 20 bands): 25 s (249 irreducible k-points) and 26 s (209 irreducible k-points) on 4 vCPUs (AMD EPYC).", "BoltzTraP2, band interpolation and search for valleys (12 atoms, 20 bands, 209 irreducible k-points): 3 s on 4 vCPUs (AMD EPYC).", "Together these used 8.3 vCPU-hours."]}}